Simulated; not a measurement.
{"property": "formation energy and charge levels of a defect in a 2D semiconductor or insulator", "host": "monolayer WS₂ (2H) under 2% biaxial compression", "formula": "WS2", "defect": "Mo on a site of W", "symbol": "Mo_W", "series": ["Atoms on a site of W, in monolayer WS₂ under 2% biaxial compression, with what is put in changing", "Mo_W in monolayer WS₂, with the biaxial strain changing"], "method": "Plane-wave PAW DFT in our DFT code, on a free-standing monolayer that repeats only in its plane, with no symmetry and no vibrations. r²SCAN+rVV10 made 55 rough relaxations in a cell of 48 sites at one k-point, from different sites, remade bonds, random moves and net spins, and from the lowest neutral shapes among 120 relaxations in the learned potential PET-MAD and in another. r²SCAN+rVV10 relaxed the lowest few at each charge in the main cell of 108 sites at Γ, and HSE06, which has no dispersion here, relaxed the lowest few of those, and each charge's shape at the next. r²SCAN+rVV10 also tried HSE06's lowest. rev-vdW-DF2 relaxed only r²SCAN+rVV10's lowest, or failing that HSE06's. Each of these three functionals has its own lattice, which is strained and held. Forces were brought under 0.025 eV/Å. The charges from −2 to +2 were tried. The screened hybrid is a single point on HSE06's structure. It is r²SCAN with a share of exact exchange that follows the sheet's calculated screening, from 7% at short range to 100% at long range. Spin–orbit coupling is only in the values that name it, which are single points with any moment along the normal. Each listed charge's lowest state in the main cell was tested by our DFT code's search for lower electronic states. A charged cell is corrected to a lone defect by our own form of the dielectric-slab correction (after Komsa and others, Phys. Rev. X 4, 031044), with r²SCAN+rVV10's static polarisabilities and the far atoms' potentials.", "lab_check_and_known_error": "This kind missed its lab check for levels, sites and ionisation energies, and passed it for the type of doping. The levels were measured by tunnelling in Mo and W dichalcogenides on substrates, while these sheets are free, and are themselves uncertain by 0.1 to 0.35 eV. With spin–orbit shifts added, HSE06's one-electron levels missed 21 measured depths by 0.30 eV on average (14% of the gap, against a mark of 10%), mostly by being shallower, and ordered 87% of clearly different pairs rightly. Its charge transition levels missed 12 by 0.29 eV (15%), the screened hybrid's by 0.27 (14%), and both ordered only 55% rightly. HSE06 had the measured type of doping in 24 of 26 cases, and the site, shape or spin in 10 of 14, some of them measured on thicker crystals, and two hosts' ionisation energies missed by 3% on average. Before doubtful measurements were set aside those were 25 of 29, 10 of 15 and, for three hosts, 6%. No formation energy was checked against a measurement. In r²SCAN+rVV10, and mostly in Mo and W dichalcogenides, a cell about twice as large moved formation energies and levels by 0.02 eV on average (under 1% of the mean energy or gap), though a shallow carrier's can move by 0.2. In that functional VASP repeated 49 formation energies to 0.02 eV on average (0.7% of their mean size), and 99 levels to under 0.01 eV (0.3% of the gap). In 59 cases from across this kind, a search with three times the starts found an HSE06 state that was over 0.1 eV lower (4% of a typical gap) at 10 of 195 charges, by up to 0.85 eV, though at none in a Mo or W dichalcogenide.", "definitions": "A defect counts as named while its guests stay near their sites and no other atom leaves its own by most of a bond. Other defects of the same atoms, such as swaps, weren't searched in full. Charge transition levels are thermodynamic, between the lowest shapes and spins found at each charge, and include the weakly screened energy of charging a sheet in vacuum. Of the band gaps, only the screened hybrid's and G₀W₀'s have that energy too, so a level just beyond another method's edge (a negative depth) can be inside a free sheet's gap. The screened hybrid's depths can be a few tenths of an eV too large, as its gap is mostly wider than G₀W₀'s and lacks spin–orbit coupling. A substrate or a dielectric would narrow the gap, and make donors and acceptors shallower. A carrier spreads over the cell if its mean weight on the outer half of the atoms is over 60% of that on all. A charge that is only such a carrier isn't counted, and a method that doesn't hold a charge has no value for its levels. A defect that is positive at mid-gap acts as a donor, and one that is negative as an acceptor, while a neutral one may still be a deep trap. There two charges are given where a level lies within 0.1 eV, and a neutral defect's spread carrier counts as given up. The screening length is 2π times the in-plane polarisability. One-electron levels are Kohn–Sham eigenvalues above that method's valence band, aligned by the far atoms with no charge correction. They're among the ten bands on either side of the last filled one, less those that spread over the cell. Without spin or spin–orbit coupling each holds two electrons. HSE06's solid reservoirs have r²SCAN+rVV10's cells, which are scaled to its own minimum unless they hold layers, chains or molecules. In a limit that is rich in one of the host's elements, the monolayer sets the other's, and no further compound is considered. A method in which the monolayer is unstable against its elements has no such limits. Heights count from the bent sheet, and nearest atoms are in Å from the defect's middle, with z along the normal. Moments are Hirshfeld's. A small v is a vacancy.", "notes": ["At the charge +2, r²SCAN+rVV10 didn't hold a further hole at the defect.", "At the charge +1, r²SCAN+rVV10 didn't hold a further hole at the defect.", "At the charge -2, r²SCAN+rVV10 didn't hold a further electron at the defect.", "In the screened hybrid the charge -1 is stable over less than 0.15 eV, which is within the method's error."], "host_values": {"lattice_constants_Å": {"HSE06": [3.096], "r²SCAN+rVV10": [3.107], "rev-vdW-DF2": [3.11]}, "bonds_in_HSE06_Å": {"W–S": [2.39]}, "band_gap_eV": {"HSE06": 2.55, "screened hybrid": 3.12, "r²SCAN+rVV10": 2.11, "rev-vdW-DF2": 1.87, "r²SCAN+rVV10 with spin–orbit coupling": 1.76}, "valence_band_from_the_vacuum_eV": {"HSE06": -6.03, "screened hybrid": -6.36, "r²SCAN+rVV10": -5.87, "rev-vdW-DF2": -5.84, "r²SCAN+rVV10 with spin–orbit coupling": -5.65}, "static_screening_length_in_r²SCAN+rVV10_Å": 36.9, "formation_energy_eV_per_formula_unit": {"HSE06": -2.7, "r²SCAN+rVV10": -2.5, "rev-vdW-DF2": -2.45}}, "formation_energy_when_neutral_eV": {"from bcc Mo and bcc W": {"HSE06": -0.21, "r²SCAN+rVV10": -0.24, "rev-vdW-DF2": -0.21}, "on the two limits": "They are lower bounds, since a guest's own compounds with the host's elements may form first, which can raise them by several eV.", "W-rich, with Mo from bcc Mo": {"HSE06": -0.21, "r²SCAN+rVV10": -0.24, "rev-vdW-DF2": -0.21}, "S-rich, with Mo from bcc Mo": {"HSE06": -2.91, "r²SCAN+rVV10": -2.75, "rev-vdW-DF2": -2.66}}, "charge_with_the_Fermi_level_at_mid_gap": {"HSE06": "0", "screened hybrid": "0", "r²SCAN+rVV10": "0", "rev-vdW-DF2": "0"}, "charges_stable_within_the_gap": {"HSE06": [0], "screened hybrid": [0, -1]}, "charge_transition_levels": [{"transition": "(0/-1)", "from_the_vacuum_eV": {"HSE06": -3.22, "screened hybrid": -3.3}, "above_the_valence_band_eV": {"HSE06": 2.81, "screened hybrid": 3.06}, "below_the_conduction_band_eV": {"HSE06": -0.26, "screened hybrid": 0.06}}], "agreement_of_the_methods": "HSE06, r²SCAN+rVV10 and rev-vdW-DF2 agree on the sign of the formation energy from the elements, and span 0.03 eV, or 12% of the largest. HSE06, screened hybrid, r²SCAN+rVV10 and rev-vdW-DF2 agree on its charge at mid-gap. From the vacuum, the 2 functionals' (0/-1) levels span 0.08 eV, or 3% of HSE06's gap.", "states": [{"charge": 0, "method": "HSE06", "net_spin_μB": 0, "structure": "One Mo lies on a site of W, with 6 S at 2.38 Å and 6 W at 3.09 Å.", "Bader_charges_e": ["Mo +1.25"], "one_electron_levels_in_the_gap_eV": {"HSE06": [], "r²SCAN+rVV10 with spin–orbit coupling": []}, "nearest_atoms": ["Mo 0.00 0.00 0.00", "S -1.55 -0.89 1.58", "S -1.55 -0.89 -1.58", "S 0.00 1.78 1.58", "S 0.00 1.78 -1.58", "S 1.55 -0.89 1.58", "S 1.55 -0.89 -1.58", "W 1.54 2.68 0.00", "W -1.55 -2.68 0.00", "W -1.54 2.68 0.00", "W 1.55 -2.68 0.00", "W 3.09 0.00 0.00", "W -3.09 0.00 0.00"]}, {"charge": -1, "method": "HSE06", "net_spin_μB": 1, "structure": "One Mo lies 0.09 Å sideways from a site of W, with 6 S at 2.37 (×2) and 2.40 (×4) Å and 6 W at 3.01 (×2), 3.09 (×2) and 3.19 (×2) Å.", "largest_moments_μB": ["Mo 0.35"], "Bader_charges_e": ["Mo +1.23"], "one_electron_levels_in_the_gap_eV": {"HSE06": ["2.18: up, filled, 45% on S, 35% on W, 20% on Mo"]}, "charge_correction_eV": 0.81, "nearest_atoms": ["Mo 0.00 0.00 0.00", "S 1.50 -0.87 1.62", "S -0.09 1.82 1.57", "S -0.09 1.82 -1.57", "S 1.50 -0.87 -1.62", "S -1.62 -0.83 1.57", "S -1.62 -0.83 -1.57", "W 1.48 -2.62 0.00", "W 3.01 0.03 0.00", "W 1.46 2.72 0.00", "W -1.62 -2.62 0.00", "W -3.19 0.06 0.00", "W -1.65 2.73 0.00"]}], "run_times": ["r²SCAN+rVV10 single point in our DFT code (48 atoms): 15 s on 4 vCPUs (AMD EPYC).", "r²SCAN+rVV10 rough relaxations of the search, up to eight in turn, in our DFT code, 14 runs (48 atoms): 39 to 1,008 s each on 4 vCPUs (AMD EPYC 9755).", "relaxations with a learned potential, and not DFT (48 atoms): 5 s on one shared H100.", "relaxations with the learned potential PET-MAD, and not DFT (48 atoms): 129 s on 16 vCPUs (Intel Xeon).", "r²SCAN+rVV10 single point in our DFT code, 3 runs (108 atoms): 39 to 45 s each on 16 vCPUs (AMD EPYC 9755, Intel Xeon).", "r²SCAN+rVV10 relaxation in our DFT code, 5 runs (108 atoms): 51 to 154 s each on 16 vCPUs (AMD EPYC 9755, Intel Xeon 6975P-C).", "HSE06 single point in our DFT code (108 atoms): 9 s on one H200.", "HSE06 relaxation in our DFT code, 2 runs (108 atoms): 11 to 18 s each on one H100.", "HSE06 search for a lower electronic state in our DFT code, 2 runs (108 atoms): 33 s each on one H100.", "r²SCAN+rVV10 search for a lower electronic state in our DFT code (108 atoms): 421 s on 16 vCPUs (Intel Xeon 6975P-C).", "screened hybrid single point in our DFT code (108 atoms): 482 s on 16 vCPUs (AMD EPYC).", "screened hybrid single point with a search for a lower electronic state in our DFT code, 2 runs (108 atoms): 28 to 77 s each on one H100.", "rev-vdW-DF2 single point in our DFT code (108 atoms): 51 s on 16 vCPUs (AMD EPYC 9755).", "rev-vdW-DF2 relaxation with a search for a lower electronic state in our DFT code, 2 runs (108 atoms): 64 to 205 s each on 16 vCPUs (AMD EPYC 9755, Intel Xeon 6975P-C).", "r²SCAN+rVV10 spin–orbit single point in our DFT code (108 atoms): 10 s on one H100.", "r²SCAN+rVV10 spin–orbit single point with a search for a lower electronic state in our DFT code (108 atoms): 19 s on one H100."]}